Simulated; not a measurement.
{"formula": "BaSr2Te3", "space_group": "Immm", "property": "electric field gradients and quadrupole couplings", "method": {"name": "r²SCAN+rVV10", "program": "dft", "known_error": "In our tests on 74 crystals, 83 quadrupole couplings of various elements lay typically 10% from the measured ones, and within 25% four times in five, though small ones can be far off."}, "notes": ["The gradients are for atoms at rest. Vzz is the tensor's principal value of largest size. A coupling is the size of eQVzz/h, for the isotope's tabulated quadrupole moment Q (Stone, IAEA, INDC(NDS)-0833, 2021). A site's number counts its element's sites in the structure's order.", "Spin–orbit coupling is left out, which can move the gradients at and beside Te. In our tests it moved some heavy elements' by next to nothing, and Bi's in Bi₂Se₃ by over half.", "The remaining notes are on the crystal's structure and ground state.", "The gap in r²SCAN+rVV10 is typically 20 to 30% too narrow, by our tests.", "With spin–orbit coupling a gap in r²SCAN+rVV10 is usually too narrow, so it needn't be nearer the real one than the gap without."], "caution": "The crystal's structure or ground state is in some doubt; see the notes after the results.", "values": {"sites": {"Ba": {"Vzz_1e21_V_per_m2": -2.23, "asymmetry": 0.7, "Vzz_axis": "along b (towards a neighbouring Te)", "isotope": "137Ba", "quadrupole_coupling_size_MHz": 12.7, "highest_NQR_line_MHz": 6.86}, "Sr": {"Vzz_1e21_V_per_m2": 0.89, "asymmetry": 0.41, "isotope": "87Sr", "quadrupole_coupling_size_MHz": 6.59, "highest_NQR_line_MHz": 1.08}, "Te1": {"Vzz_1e21_V_per_m2": -6.14, "asymmetry": 0.39}, "Te2": {"Vzz_1e21_V_per_m2": 3.32, "asymmetry": 0.26}}}, "structure": {"cell": {"a": 4.791, "b": 6.804, "c": 14.397}, "sites": [["Ba", "2a", 0, 0, 0], ["Sr", "4i", 0, 0, 0.3342], ["Te", "2d", 0.5, 0, 0.5], ["Te", "4j", 0.5, 0, 0.1739]], "relaxed_in": "r²SCAN+rVV10", "starting_structure": "a calculated one from the Alexandria database"}, "ground_state": {"method": "r²SCAN+rVV10", "program": "dft", "energy_above_hull_meV_per_atom": 12, "magnetic_order": "none"}, "notes_on_the_results": {"notes": ["The remaining notes are on the crystal's structure and ground state.", "Another structure of this formula, one from OQMD in space group P-3m1, lies 6 meV per atom below the crystal."]}, "run_times": {"this_property": ["r²SCAN+rVV10 single point with electric field gradients (6 atoms, 160 k-points): 14 s on 4 vCPUs (AMD EPYC)."]}}